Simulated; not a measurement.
{"material": "LaGa₀.₂₅Sc₀.₇₅O₃/SrSnO₃ on SrHf₀.₂₅Sn₀.₇₅O₃(001)", "family": "junctions of perovskite oxides", "design": {"substrate": "SrHf0.25Sn0.75O3", "face": "001", "first": "LaGa0.25Sc0.75O3", "second": "SrSnO3"}, "junction": "LaGa₀.₂₅Sc₀.₇₅O₃/SrSnO₃ on SrHf₀.₂₅Sn₀.₇₅O₃(001)", "structure": "perovskite", "substrate": "SrHf₀.₂₅Sn₀.₇₅O₃", "face": "(001)", "method": {"program": "dft", "version": "0.2.0 for most permittivities and relaxations of superlattices", "settings": "PAW at 520 eV. Each layer is relaxed in r²SCAN as a strained bulk crystal. Its band edges are those of a dielectric-dependent hybrid, which is PBE0 with its share of exact exchange set once to the inverse of the layer's electronic permittivity in r²SCAN. r²SCAN adds the shifts from a finer k-mesh and from spin–orbit coupling. The potentials at the atoms of an r²SCAN superlattice line up the two layers, whose middles are held while the interfaces relax, and the barriers are the mean of its two interfaces'."}, "check_against_measurements": {"summary": "The barrier for holes was compared with five measured junctions (Schafranek et al., 2011; Treske et al., 2015; Baniecki et al., 2017; Kim et al., 2019; Hoffmann et al., 2026), which are too few for a verdict. Two of the five are photoemission values that their authors think 0.3 and 0.4 eV too small, and two more junctions were left out since laboratories disagree. Its mean error was 0.58 eV in a value, more than the measured values' mean size of 0.34 eV, and 0.43 eV in a change between two junctions, which beats predicting no change (0.73 eV) only through one of the five. Two barriers calculated as 1.1 eV were measured as 0.16 and 0.30 eV, and one calculated as −0.54 eV as 0.15 eV. HSE06, which hadn't been chosen beforehand, did better on the same five, with 0.37 eV in a value and 0.16 eV in a change. The barrier for electrons did worse than predicting no change, with a mean error of 1.2 eV on six junctions, whose values were derived from valence offsets and gaps, or from tunnelling fits that their authors call underestimates (Kim et al., 2017 and 2019; Cho et al., 2021). Alloys and the gaps are unchecked.", "properties": {"barrier for holes": {"bar": "missed, with too few cases, an error in a change of 0.43 eV, against a bar of 0.35 and 0.73 for predicting no change, and an error in a value of 0.58 eV, against a bar of 0.17", "least_change_taken_as_resolved": "0.75 eV"}}, "failed": {"barrier for electrons": "an error in a change of 0.83 eV, against a bar of 0.13 and 0.27 for predicting no change"}}, "warnings": "An alloy is one small ordered cell, the interfaces are undoped, and the atoms don't vibrate. Whether a layer could be grown, or would relax its strain, separate or take another structure, is untested. Each bulk layer keeps a centre of inversion, so a ferroelectric is calculated unpolarised. The superlattice's free planes can polarise. In five junctions with a titanate, barring their moves in the plane changed the r²SCAN line-up by up to 0.05 eV. Relaxed in the DFT code's r²SCAN, eleven alloys' lattice constants lay from 0.1% below to 0.8% above the interpolated ones, so an alloy's strains can be out by that much. Two B cations in equal amounts are in rock-salt order, whose gap may be far from a random alloy's. The layers share an AO plane at one interface and a BO₂ plane at the other, and the barriers are the mean of the two. Those planes leave no charge even where the cations' valences differ, so any electron gas is left out.", "definitions": "The barrier for electrons is the second layer's conduction edge less the first's, and that for holes is the first's valence edge less the second's. Of the four methods, the last is the result, and the only one that the check against measurements speaks of. The substrate only sets the lattice in the plane. Strain is positive under tension, against a lattice that in an alloy is interpolated linearly between calculated ones.", "barriers_from_the_first_layer_into_the_second_eV": {"r²SCAN": {"electrons": -2.242, "holes": 0.254}, "HSE06": {"electrons": -2.809, "holes": 0.365}, "dielectric-dependent hybrid": {"electrons": -2.693, "holes": 0.583}, "that hybrid with spin–orbit coupling": {"electrons": -2.697, "holes": 0.594}}, "calculated_alignment": "staggered (type II)", "layers": [{"material": "LaGa₀.₂₅Sc₀.₇₅O₃", "is_an_ordered_model_of_an_alloy": true, "strains_along_the_cell_vectors_in_the_plane_percent": [1.06, 1.06], "principal_strains_in_the_plane_percent": [1.06, 1.06], "strain_along_the_growth_percent": -0.85, "mean_bonds_A": {"Ga–O": 2.027, "Sc–O": 2.102}, "mean_B_O_B_angles_degrees": {"in the plane": 151.6, "across the plane": 149.0}, "electronic_permittivity_r2scan": 4.64, "share_of_exact_exchange": 0.216, "orbitals_of_the_edges_r2scan": {"valence": {"O 2p": 0.972, "La 5p": 0.009, "La 5d": 0.011}, "conduction": {"O 2p": 0.031, "Sc 3d": 0.56, "La 5d": 0.103, "La 4f": 0.304}}, "gap_eV": {"r²SCAN": 4.585, "HSE06": 5.95, "dielectric-dependent hybrid": 6.349, "that hybrid with spin–orbit coupling": 6.346}, "structure_before_relaxing_A": {"symbols": ["O", "O", "O", "O", "O", "O", "O", "O", "O", "O", "O", "O", "Ga", "Sc", "Sc", "Sc", "La", "La", "La", "La"], "cell": [[5.737, 0.0, 0.0], [0.0, 5.737, 0.0], [0.0, 0.0, 7.977518]], "positions": [[1.290825, 1.577675, -0.19945], [4.159325, 1.290825, 0.19945], [1.577675, 4.446175, -0.19945], [4.446175, 4.159325, 0.19945], [0.286832, 0.0, 1.994379], [2.581668, 2.8685, 1.994379], [1.290825, 1.577675, 4.188209], [4.159325, 1.290825, 3.789309], [1.577675, 4.446175, 4.188209], [4.446175, 4.159325, 3.789309], [-0.286832, 0.0, 5.983138], [3.155332, 2.8685, 5.983138], [0.0, 0.0, 0.0], [2.8685, 2.8685, 0.0], [0.0, 0.0, 3.988759], [2.8685, 2.8685, 3.988759], [2.8685, 0.0, 1.994379], [0.0, 2.8685, 1.994379], [2.8685, 0.0, 5.983138], [0.0, 2.8685, 5.983138]]}, "structure_after_relaxing_A": {"symbols": ["O", "O", "O", "O", "O", "O", "O", "O", "O", "O", "O", "O", "Ga", "Sc", "Sc", "Sc", "La", "La", "La", "La"], "cell": [[5.737, 0.0, 0.0], [0.0, 5.737, 0.0], [0.009271, -0.026134, 7.959518]], "positions": [[1.209296, 1.589665, 7.586039], [4.138853, 1.197598, 0.383672], [1.607418, 4.513267, 7.575846], [4.536975, 4.121201, 0.373479], [0.523609, 0.137378, 1.926035], [2.332672, 3.027732, 1.983084], [1.167748, 1.693782, 4.362581], [4.039352, 1.143371, 3.580144], [1.706919, 4.567495, 4.379374], [4.578523, 4.017083, 3.596937], [5.222662, -0.163512, 6.033483], [3.413598, 2.683134, 5.976434], [-0.0, 0.0, 0.0], [2.8685, 2.8685, 0.0], [0.004635, -0.013067, 3.979759], [2.873135, 2.855433, 3.979759], [2.922076, -0.218317, 1.960866], [-0.036405, 2.629042, 1.955703], [2.824195, 0.192182, 5.998652], [0.045676, 3.081824, 6.003815]]}}, {"material": "SrSnO₃", "is_an_ordered_model_of_an_alloy": false, "strains_along_the_cell_vectors_in_the_plane_percent": [0.24, 0.24], "principal_strains_in_the_plane_percent": [0.24, 0.24], "strain_along_the_growth_percent": -0.24, "mean_bonds_A": {"Sn–O": 2.062}, "mean_B_O_B_angles_degrees": {"in the plane": 158.5, "across the plane": 157.7}, "electronic_permittivity_r2scan": 3.99, "share_of_exact_exchange": 0.251, "orbitals_of_the_edges_r2scan": {"valence": {"O 2p": 0.992, "Sr 4p": 0.006}, "conduction": {"O 2s": 0.235, "O 2p": 0.211, "Sn 5s": 0.455, "Sr 4s": 0.007, "Sr 5s": 0.092}}, "gap_eV": {"r²SCAN": 2.597, "HSE06": 3.505, "dielectric-dependent hybrid": 4.239, "that hybrid with spin–orbit coupling": 4.243}, "structure_before_relaxing_A": {"symbols": ["O", "O", "O", "O", "O", "O", "O", "O", "O", "O", "O", "O", "Sn", "Sn", "Sn", "Sn", "Sr", "Sr", "Sr", "Sr"], "cell": [[5.737, 0.0, 0.0], [0.0, 5.737, 0.0], [0.0, 0.0, 8.082143]], "positions": [[1.290825, 1.577675, -0.202042], [4.159325, 1.290825, 0.202042], [1.577675, 4.446175, -0.202042], [4.446175, 4.159325, 0.202042], [0.286866, 0.0, 2.020536], [2.581634, 2.8685, 2.020536], [1.290825, 1.577675, 4.243114], [4.159325, 1.290825, 3.839029], [1.577675, 4.446175, 4.243114], [4.446175, 4.159325, 3.839029], [-0.286866, 0.0, 6.061607], [3.155366, 2.8685, 6.061607], [0.0, 0.0, 0.0], [2.8685, 2.8685, 0.0], [0.0, 0.0, 4.041072], [2.8685, 2.8685, 4.041072], [2.8685, 0.0, 2.020536], [0.0, 2.8685, 2.020536], [2.8685, 0.0, 6.061607], [0.0, 2.8685, 6.061607]]}, "structure_after_relaxing_A": {"symbols": ["O", "O", "O", "O", "O", "O", "O", "O", "O", "O", "O", "O", "Sn", "Sn", "Sn", "Sn", "Sr", "Sr", "Sr", "Sr"], "cell": [[5.737, 0.0, 0.0], [0.0, 5.737, 0.0], [0.0, 0.0, 8.074459]], "positions": [[1.252711, 1.613892, 7.786217], [4.121211, 1.254608, 0.288242], [1.615789, 4.482392, 7.786217], [4.484289, 4.123108, 0.288242], [0.390125, 0.078391, 2.018615], [2.478375, 2.946891, 2.018615], [1.252711, 1.613892, 4.325472], [4.121211, 1.254608, 3.748988], [1.615789, 4.482392, 4.325472], [4.484289, 4.123108, 3.748988], [5.346875, -0.078391, 6.055845], [3.258625, 2.790109, 6.055845], [-0.0, 0.0, 0.0], [2.8685, 2.8685, 0.0], [0.0, 0.0, 4.03723], [2.8685, 2.8685, 4.03723], [2.899945, -0.15098, 2.018615], [-0.031445, 2.71752, 2.018615], [2.837055, 0.15098, 6.055845], [0.031445, 3.01948, 6.055845]]}}], "superlattice": {"thicknesses_A": {"LaGa₀.₂₅Sc₀.₇₅O₃": 21.9, "SrSnO₃": 26.2}, "atoms_held": [1, 3, 6, 8, 11, 14, 17, 20, 23, 26, 29, 31, 34, 36, 39, 42, 45, 48, 51, 53, 56, 59, 63, 66, 70, 73, 76, 79, 82, 85, 89, 92, 95, 98, 102, 105, 108, 111, 115, 118], "structure_before_relaxing_A": {"symbols": ["O", "O", "O", "O", "O", "O", "O", "O", "O", "O", "O", "O", "O", "O", "O", "O", "O", "O", "O", "O", "O", "O", "O", "O", "O", "O", "O", "O", "O", "O", "O", "O", "O", "Ga", "Ga", "Ga", "Sc", "Sc", "Sc", "Sc", "Sc", "Sc", "Sc", "Sc", "La", "La", "La", "La", "La", "La", "La", "La", "La", "La", "La", "O", "O", "O", "O", "O", "O", "O", "O", "O", "O", "O", "O", "O", "O", "O", "O", "O", "O", "O", "O", "O", "O", "O", "O", "O", "O", "O", "O", "O", "O", "O", "O", "O", "O", "O", "O", "O", "O", "O", "Sn", "Sn", "Sn", "Sn", "Sn", "Sn", "Sn", "Sn", "Sn", "Sn", "Sn", "Sn", "Sn", "Sr", "Sr", "Sr", "Sr", "Sr", "Sr", "Sr", "Sr", "Sr", "Sr", "Sr", "Sr", "Sr"], "cell": [[5.737, 0.0, 0.0], [0.0, 5.737, 0.0], [0.025495, -0.071868, 48.130666]], "positions": [[1.22552, 1.543931, 47.757187], [1.209296, 1.589665, 7.586039], [1.218567, 1.563531, 15.545557], [4.148124, 1.171464, 8.34319], [4.157395, 1.14533, 16.302708], [1.623642, 4.467533, 47.746994], [1.607418, 4.513267, 7.575846], [1.616689, 4.487133, 15.535364], [4.546246, 4.095067, 8.332997], [4.555517, 4.068933, 16.292515], [0.523609, 0.137378, 1.926035], [0.53288, 0.111244, 9.885553], [0.542151, 0.08511, 17.845071], [2.332672, 3.027732, 1.983084], [2.341943, 3.001598, 9.942602], [2.351214, 2.975464, 17.90212], [1.167748, 1.693782, 4.362581], [1.177019, 1.667648, 12.322099], [1.18629, 1.641514, 20.281617], [4.039352, 1.143371, 3.580144], [4.048623, 1.117237, 11.539662], [4.057894, 1.091103, 19.49918], [1.706919, 4.567495, 4.379374], [1.71619, 4.541361, 12.338892], [1.725461, 4.515227, 20.29841], [4.578523, 4.017083, 3.596937], [4.587794, 3.990949, 11.556455], [4.597065, 3.964815, 19.515973], [5.222662, 5.573488, 6.033483], [5.231933, 5.547354, 13.993001], [3.413598, 2.683134, 5.976434], [3.422869, 2.657, 13.935952], [3.43214, 2.630866, 21.89547], [0.0, 0.0, -0.0], [0.009271, 5.710866, 7.959518], [0.018542, 5.684732, 15.919036], [2.877771, 2.842366, 7.959518], [2.887042, 2.816232, 15.919036], [0.004635, 5.723933, 3.979759], [0.013906, 5.697799, 11.939277], [0.023177, 5.671665, 19.898795], [2.873135, 2.855433, 3.979759], [2.882406, 2.829299, 11.939277], [2.891677, 2.803165, 19.898795], [2.922076, 5.518683, 1.960866], [2.931347, 5.492549, 9.920384], [2.940618, 5.466415, 17.879902], [5.700595, 2.629042, 1.955703], [5.709866, 2.602908, 9.915221], [5.719137, 2.576774, 17.874739], [2.824195, 0.192182, 5.998652], [2.833466, 0.166048, 13.95817], [0.045676, 3.081824, 6.003815], [0.054947, 3.05569, 13.963333], [0.064218, 3.029556, 21.922851], [1.278206, 1.542023, 23.619047], [1.278206, 1.542023, 31.693506], [1.278206, 1.542023, 39.767965], [4.146706, 1.182739, 24.195531], [4.146706, 1.182739, 32.26999], [4.146706, 1.182739, 40.344449], [4.121211, 1.254608, 0.288242], [1.641284, 4.410524, 23.619047], [1.641284, 4.410524, 31.693506], [1.641284, 4.410524, 39.767965], [4.509784, 4.051239, 24.195531], [4.509784, 4.05124, 32.26999], [4.509784, 4.05124, 40.344449], [4.484289, 4.123108, 0.288242], [0.41562, 0.006523, 25.925904], [0.41562, 0.006523, 34.000363], [0.41562, 0.006523, 42.074822], [2.50387, 2.875022, 25.925904], [2.50387, 2.875022, 34.000363], [2.50387, 2.875022, 42.074822], [1.278206, 1.542024, 28.232761], [1.278206, 1.542024, 36.30722], [1.278206, 1.542024, 44.381679], [4.146706, 1.182739, 27.656277], [4.146706, 1.182739, 35.730736], [4.146706, 1.182739, 43.805195], [1.641284, 4.410524, 28.232761], [1.641284, 4.410524, 36.30722], [1.641284, 4.410524, 44.381679], [4.509784, 4.051239, 27.656277], [4.509784, 4.05124, 35.730736], [4.509784, 4.05124, 43.805195], [5.37237, 5.58674, 21.888675], [5.37237, 5.586741, 29.963134], [5.37237, 5.58674, 38.037593], [5.37237, 5.58674, 46.112052], [3.28412, 2.718241, 29.963134], [3.28412, 2.71824, 38.037593], [3.28412, 2.718241, 46.112052], [0.025495, 5.665132, 23.907289], [0.025495, 5.665132, 31.981748], [0.025495, 5.665132, 40.056207], [2.893995, 2.796632, 23.907289], [2.893995, 2.796632, 31.981748], [2.893995, 2.796632, 40.056207], [2.8685, 2.8685, -0.0], [0.025495, 5.665132, 27.944519], [0.025495, 5.665132, 36.018978], [0.025495, 5.665132, 44.093437], [2.893995, 2.796632, 27.944519], [2.893995, 2.796632, 36.018978], [2.893995, 2.796632, 44.093437], [2.92544, 5.514152, 25.925904], [2.92544, 5.514152, 34.000363], [2.92544, 5.514152, 42.074822], [5.73105, 2.645652, 25.925904], [5.73105, 2.645652, 34.000363], [5.73105, 2.645652, 42.074822], [2.86255, 0.079112, 21.888675], [2.86255, 0.079112, 29.963134], [2.86255, 0.079112, 38.037593], [2.86255, 0.079112, 46.112052], [0.05694, 2.947612, 29.963134], [0.05694, 2.947612, 38.037593], [0.05694, 2.947612, 46.112052]]}, "structure_after_relaxing_A": {"symbols": ["O", "O", "O", "O", "O", "O", "O", "O", "O", "O", "O", "O", "O", "O", "O", "O", "O", "O", "O", "O", "O", "O", "O", "O", "O", "O", "O", "O", "O", "O", "O", "O", "O", "Ga", "Ga", "Ga", "Sc", "Sc", "Sc", "Sc", "Sc", "Sc", "Sc", "Sc", "La", "La", "La", "La", "La", "La", "La", "La", "La", "La", "La", "O", "O", "O", "O", "O", "O", "O", "O", "O", "O", "O", "O", "O", "O", "O", "O", "O", "O", "O", "O", "O", "O", "O", "O", "O", "O", "O", "O", "O", "O", "O", "O", "O", "O", "O", "O", "O", "O", "O", "Sn", "Sn", "Sn", "Sn", "Sn", "Sn", "Sn", "Sn", "Sn", "Sn", "Sn", "Sn", "Sn", "Sr", "Sr", "Sr", "Sr", "Sr", "Sr", "Sr", "Sr", "Sr", "Sr", "Sr", "Sr", "Sr"], "cell": [[5.737, 0.0, 0.0], [0.0, 5.737, 0.0], [0.025495, -0.071868, 48.130666]], "positions": [[1.265988, 1.534371, 47.86291], [1.209296, 1.589665, 7.586039], [1.21469, 1.565644, 15.537481], [4.148124, 1.171464, 8.34319], [4.152363, 1.142174, 16.296385], [1.634622, 4.43492, 47.858294], [1.607418, 4.513267, 7.575846], [1.615343, 4.487715, 15.531693], [4.546246, 4.095067, 8.332997], [4.552698, 4.071188, 16.291746], [0.458915, 0.120235, 1.908182], [0.53288, 0.111244, 9.885553], [0.53491, 0.084778, 17.828902], [2.38903, 2.98857, 1.955893], [2.341943, 3.001598, 9.942602], [2.362955, 2.960653, 17.892905], [1.155006, 1.708751, 4.32723], [1.177019, 1.667648, 12.322099], [1.144744, 1.662537, 20.220301], [4.019069, 1.131317, 3.579295], [4.048623, 1.117237, 11.539662], [4.062349, 1.111499, 19.490335], [1.721421, 4.581377, 4.333072], [1.71619, 4.541361, 12.338892], [1.651568, 4.451198, 20.225065], [4.597389, 3.995989, 3.609831], [4.587794, 3.990949, 11.556455], [4.572978, 3.967322, 19.541876], [5.226582, 5.573368, 6.025629], [5.231933, 5.547354, 13.993001], [3.405583, 2.682627, 5.968226], [3.422869, 2.657, 13.935952], [3.384155, 2.704813, 21.947522], [0.053092, -0.002325, -0.05369], [0.009271, 5.710866, 7.959518], [0.013619, 5.688303, 15.912772], [2.877771, 2.842366, 7.959518], [2.886918, 2.816079, 15.917389], [-0.009803, 5.725279, 3.962626], [0.013906, 5.697799, 11.939277], [0.029934, 5.671335, 19.86437], [2.884752, 2.860198, 3.978371], [2.882406, 2.829299, 11.939277], [2.867359, 2.798175, 19.889117], [2.8871, 5.558837, 1.922838], [2.931347, 5.492549, 9.920384], [2.935218, 5.469327, 17.88376], [5.696815, 2.64492, 1.932074], [5.709866, 2.602908, 9.915221], [5.717012, 2.585324, 17.877023], [2.822075, 0.189871, 5.988773], [2.833466, 0.166048, 13.95817], [0.044718, 3.080738, 5.995407], [0.054947, 3.05569, 13.963333], [0.069128, 3.028935, 21.811008], [1.237837, 1.583407, 23.563578], [1.278206, 1.542023, 31.693506], [1.276478, 1.543127, 39.772502], [4.130447, 1.175622, 24.273614], [4.146706, 1.182739, 32.26999], [4.142742, 1.178754, 40.348069], [4.156086, 1.27668, 0.360893], [1.615316, 4.388999, 23.573044], [1.641284, 4.410524, 31.693506], [1.643876, 4.412615, 39.77142], [4.517504, 4.042641, 24.261559], [4.509784, 4.05124, 32.26999], [4.514346, 4.045984, 40.348187], [4.465149, 4.160059, 0.364473], [0.446938, 0.019974, 25.929228], [0.41562, 0.006523, 34.000363], [0.410445, 0.006284, 42.099068], [2.477833, 2.879415, 25.93498], [2.50387, 2.875022, 34.000363], [2.505497, 2.876008, 42.080774], [1.283641, 1.536948, 28.248217], [1.278206, 1.542024, 36.30722], [1.279335, 1.551574, 44.402387], [4.154683, 1.188034, 27.660969], [4.146706, 1.182739, 35.730736], [4.144513, 1.18133, 43.818261], [1.63889, 4.406361, 28.242987], [1.641284, 4.410524, 36.30722], [1.647929, 4.412054, 44.401977], [4.503865, 4.058978, 27.657496], [4.509784, 4.05124, 35.730736], [4.511629, 4.054527, 43.824338], [5.329877, 5.524989, 21.939776], [5.370484, 5.585058, 29.964333], [5.37237, 5.58674, 38.037593], [5.375995, 5.582872, 46.176015], [3.287905, 2.719018, 29.964645], [3.28412, 2.71824, 38.037593], [3.314421, 2.71246, 46.108675], [0.003604, 5.675298, 23.923324], [0.025495, 5.665132, 31.981748], [0.026575, 5.664548, 40.070807], [2.908164, 2.795989, 23.926901], [2.893995, 2.796632, 31.981748], [2.894502, 2.796573, 40.060683], [2.849211, 2.870019, -0.049605], [0.030373, 5.664878, 27.950168], [0.025495, 5.665132, 36.018978], [0.023213, 5.670953, 44.143411], [2.892252, 2.793803, 27.951521], [2.893995, 2.796632, 36.018978], [2.896913, 2.797576, 44.0959], [2.934158, 5.499014, 25.959625], [2.92544, 5.514152, 34.000363], [2.925189, 5.515736, 42.090365], [5.726587, 2.639607, 25.951292], [5.73105, 2.645652, 34.000363], [5.73055, 2.64493, 42.093545], [2.846453, 0.112561, 21.847936], [2.864249, 0.077883, 29.974075], [2.86255, 0.079112, 38.037593], [2.871419, 0.07463, 46.127714], [0.056833, 2.947575, 29.973669], [0.05694, 2.947612, 38.037593], [0.069672, 2.973075, 46.137467]]}}, "run_times": ["r²SCAN relaxation of a strained layer in the DFT code, 4 runs (20 atoms): 48 to 112 s each on 16 vCPUs (Intel Xeon).", "r²SCAN bands and permittivity of a strained layer in the DFT code, 2 runs (20 atoms): 121 to 206 s each on 16 vCPUs (Intel Xeon).", "r²SCAN, HSE06, dielectric-dependent hybrid and spin–orbit levels of a strained layer in the DFT code, 2 runs (20 atoms): 130 to 302 s each on 16 vCPUs (AMD EPYC, Intel Xeon).", "r²SCAN relaxation of the superlattice (120 atoms): 202 s on 16 vCPUs (Intel Xeon)."]}